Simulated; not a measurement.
{"reaction": "SnCl3(OEt) → SnCl2(OEt) + Cl", "what": "Loss of Cl from trichloro(ethoxo)tin as a radical, in the gas", "ligands": {"OEt": "ethoxo"}, "about": "Each species is calculated as one uncharged molecule in vacuum, in its lowest form found, whatever its form in a real solid, liquid or vapour. Molecules are chosen to fill series, and some have never been made.", "series": ["Loss of Cl from MCl3(OEt) as a radical, in the gas", "Loss of X from Sn(OEt)X3 as a radical, in the gas", "Loss of Cl from SnCl3Z as a radical, in the gas"], "method": {"program": "The DFT code, in Gaussian basis sets, with all electrons and scalar relativity (X2C).", "structures": "Shapes, conformers and spins were searched with the learned potential OrbMol-v2. The lowest few of each spin were then relaxed in PBE0-D3(BJ), which also gave the harmonic vibrations. That used x2c-TZVPPall on C and H, and the energies' basis on other atoms.", "energies": "Single points on those structures, each with a search for lower electronic states, in x2c-TZVPPall (quadruple zeta from K on) with added diffuse functions, and with no counterpoise correction. Open shells are unrestricted, and so is a singlet where that lowers it. Each species has the spin that is lowest in ωB97M-V, which is the main method. ωB97M(2) is a double hybrid.", "CCSD(T)": "On restricted Hartree–Fock orbitals, in x2c-TZVPPall, plus MP2's change on going to x2c-QZVPPall with added diffuse functions. Hf to Hg instead have cc-pwCVTZ-PP and cc-pwCVQZ-PP, with core potentials. The valence is correlated, with any shells just under it, and the rest is frozen. It isn't extrapolated to a complete basis.", "thermal_terms": "An ideal gas at 1 bar, of rigid rotors with PBE0-D3(BJ)'s unscaled harmonic vibrations. The entropy of modes under about 100 cm⁻¹ is damped by Grimme's formula. Only one conformer counts, so entropies and free energies of floppy molecules are rough. All the methods share these terms, and the spin–orbit shift.", "charges_and_bond_orders": "Intrinsic charges and spin populations come from the DFT code's own form of intrinsic atomic orbitals, and bond orders are Wiberg–Mayer indices in similar orbitals.", "spin_orbit_coupling": "Its shift is that of self-consistent two-component PBE0, in a triple-zeta basis with spin–orbit core potentials on heavy atoms. A light degenerate radical has its first-order lowering instead, and a free F, Cl or Br atom has its hydride's shift plus that lowering (an atom's from the DFT code's built-in PBE atom)."}, "check_against_measurements": "On 36 measured main-group bond enthalpies (nearly all to H, halogens or alkyls, and none of them to Ga or In), ωB97M-V is off by a mean of 10 kJ/mol (3.1%), and passes the marks that were set beforehand. Its changes between like molecules are 18% off, and 40 of the 40 clear ones have the right sign. The other methods' mean errors are PBE0-D3(BJ) 4.7% on 39, r²SCAN-D4 5.4% on 39, ωB97M(2) 3.3%, CCSD(T) 3.3% on 38. Cases that the two ωB97M functionals were probably fitted to don't count for those.", "check_of_the_search": "Of 139 random reactions that were searched again, with 2.5 times the effort and other random starts, 0 of 263 species and 2 of 32 saddles came out over 4 kJ/mol lower. The largest fall in a barrier was 41 kJ/mol (13%). The reaction enthalpies moved by a mean of 0.1 kJ/mol (0.04%). That leaves out 1 whose repeat hadn't ended.", "products_less_reactants": {"enthalpy_at_298_K_kJ_per_mol": {"ωB97M-V": 353.4, "PBE0-D3(BJ)": 344.3, "r²SCAN-D4": 341.1, "ωB97M(2)": 355.6, "CCSD(T)": 350.6}, "agreement": "The 5 values agree on its sign. They span 14 kJ/mol, or 4% of ωB97M-V's.", "its_parts_kJ_per_mol": {"ωB97M-V electronic energy": 360.2, "spin–orbit shift": -3.8, "PBE0-D3(BJ) zero-point energy": -5.2, "heating to 298 K": 2.2}, "PBE0-D3(BJ)_entropy_at_298_K_J_per_mol_K": 140, "ωB97M-V_Gibbs_energy_at_1_bar_kJ_per_mol": {"298 K": 312, "500 K": 283, "700 K": 254}, "D3(BJ)_dispersion's_part_of_PBE0's_value_kJ_per_mol": 7.9}, "the_broken_bond_in_PBE0-D3(BJ)": {"ligand": "Cl", "distances_Å": {"Sn–Cl": 2.304}, "bond_order": 0.82, "relaxed_force_constant_N_per_m": 236, "ligand's_intrinsic_charge_e": -0.35, "ligand's_Bader_charge_e": -0.54, "electronic_energy_to_part_the_unrelaxed_fragments_kJ_per_mol": 362, "their_relaxation_afterwards_kJ_per_mol": {"the rest": -13, "the ligand": 0}}, "ceilings_on_the_rate": {"method": "A rough ceiling, as no path was searched: the equilibrium constant, times the rate at which the two products would rejoin if every collision of hard spheres 5 Å across did so, and at most kT/h. A barrier to rejoining, a change of spin or the need to line up makes the real rate lower, perhaps by powers of ten. It's the forward rate alone, in the high-pressure limit, so a small molecule at a reactor's pressure can be far slower, and a surface far faster. The rates aren't checked against measurements, and an error of 10 kJ/mol changes one 8-fold at 300 °C. The methods share their entropies, whose error can be tenfold too, and isn't in the spread.", "200 °C": {"log10_of_the_rate_per_s": {"ωB97M-V": -21.8, "PBE0-D3(BJ)": -20.8, "r²SCAN-D4": -20.4, "ωB97M(2)": -22.0, "CCSD(T)": -21.5}, "spread_across_methods_in_powers_of_ten": 1.6, "in_ωB97M-V": {"set_by": "the products' parting", "ΔH_kJ_per_mol": 353, "log10_of_the_prefactor_of_exp(−ΔH/RT)_per_s": 17.2}}, "300 °C": {"log10_of_the_rate_per_s": {"ωB97M-V": -15.0, "PBE0-D3(BJ)": -14.2, "r²SCAN-D4": -13.9, "ωB97M(2)": -15.2, "CCSD(T)": -14.8}, "spread_across_methods_in_powers_of_ten": 1.3, "in_ωB97M-V": {"set_by": "the products' parting", "ΔH_kJ_per_mol": 353, "log10_of_the_prefactor_of_exp(−ΔH/RT)_per_s": 17.2}}, "400 °C": {"log10_of_the_rate_per_s": {"ωB97M-V": -10.2, "PBE0-D3(BJ)": -9.5, "r²SCAN-D4": -9.3, "ωB97M(2)": -10.4, "CCSD(T)": -10.0}, "spread_across_methods_in_powers_of_ten": 1.1, "in_ωB97M-V": {"set_by": "the products' parting", "ΔH_kJ_per_mol": 353, "log10_of_the_prefactor_of_exp(−ΔH/RT)_per_s": 17.2}}}, "species": [{"species": "SnCl3(OEt)", "name": "trichloro(ethoxo)tin", "formula": "C2H5Cl3OSn", "spin": "singlet", "starts_relaxed": {"by the learned potential": 24, "by DFT, until clearly higher": 3}, "in_PBE0-D3(BJ)": {"bonds_to_the_centre": [{"ligand": "Cl", "count": 1, "distances_Å": {"Sn–Cl": 2.288}, "bond_order": 0.87, "relaxed_force_constant_N_per_m": 252, "ligand's_intrinsic_charge_e": -0.33}, {"ligand": "Cl", "count": 2, "distances_Å": {"Sn–Cl": 2.299}, "bond_order": 0.83, "relaxed_force_constant_N_per_m": 239, "ligand's_intrinsic_charge_e": -0.35}, {"ligand": "OEt", "count": 1, "distances_Å": {"Sn–O": 1.933}, "bond_order": 0.76, "relaxed_force_constant_N_per_m": 348, "ligand's_intrinsic_charge_e": -0.41}], "angles_degrees": {"Cl–Sn–Cl": [109, 111], "Cl–Sn–O": [107, 109, 112]}, "centre's_charge_e": {"intrinsic": 1.44, "Bader": 2.17}, "dipole_moment_D": 2.06, "highest_filled_level_eV": -8.65, "orbital_gap_eV": 5.97, "zero_point_energy_kJ_per_mol": 194.0, "entropy_at_298_K_J_per_mol_K": 442, "strongest_harmonic_infrared_bands_[cm⁻¹,km/mol]": [[392, 69], [401, 67], [1097, 118], [1119, 65], [3032, 48]], "atoms_Å": "Sn 0.000 0.000 0.000; Cl -1.381 -1.275 -1.304; Cl -0.357 -0.556 2.202; Cl 2.209 -0.395 -0.520; C 1.023 2.950 1.274; C 0.552 2.866 -0.157; O -0.423 1.851 -0.362; H 0.180 3.084 1.953; H 1.564 2.045 1.571; H 1.710 3.790 1.401; H 0.061 3.796 -0.454; H 1.403 2.715 -0.832"}}, {"species": "SnCl2(OEt)", "name": "dichloro(ethoxo)tin", "formula": "C2H5Cl2OSn", "spin": "doublet", "⟨S²⟩_in_ωB97M-V": 0.756, "starts_relaxed": {"by the learned potential": 32, "by DFT, until clearly higher": 3}, "in_PBE0-D3(BJ)": {"bonds_to_the_centre": [{"ligand": "Cl", "count": 1, "distances_Å": {"Sn–Cl": 2.353}, "bond_order": 0.84, "relaxed_force_constant_N_per_m": 190, "ligand's_intrinsic_charge_e": -0.38}, {"ligand": "Cl", "count": 1, "distances_Å": {"Sn–Cl": 2.336}, "bond_order": 0.89, "relaxed_force_constant_N_per_m": 201, "ligand's_intrinsic_charge_e": -0.34}, {"ligand": "OEt", "count": 1, "distances_Å": {"Sn–O": 1.968}, "bond_order": 0.81, "relaxed_force_constant_N_per_m": 272, "ligand's_intrinsic_charge_e": -0.38}], "angles_degrees": {"Cl–Sn–Cl": [109], "Cl–Sn–O": [104, 106]}, "centre's_charge_e": {"intrinsic": 1.09, "Bader": 1.64}, "centre's_intrinsic_spin_population": 0.55, "dipole_moment_D": 2.95, "highest_filled_level_eV": -7.28, "orbital_gap_eV": 2.67, "zero_point_energy_kJ_per_mol": 188.8, "entropy_at_298_K_J_per_mol_K": 417, "strongest_harmonic_infrared_bands_[cm⁻¹,km/mol]": [[340, 37], [360, 76], [1091, 80], [3028, 41], [3111, 38]], "atoms_Å": "Sn 0.000 0.000 0.000; Cl 0.415 0.209 2.307; Cl -2.142 0.816 -0.450; C 2.126 -2.730 0.019; C 0.656 -2.865 0.349; O -0.153 -1.933 -0.342; H 2.517 -1.770 0.371; H 2.289 -2.799 -1.058; H 2.703 -3.517 0.509; H 0.292 -3.850 0.039; H 0.502 -2.780 1.430"}}, {"species": "Cl", "name": "chlorine atom", "formula": "Cl", "smiles": "[Cl]", "spin": "doublet", "⟨S²⟩_in_ωB97M-V": 0.752}], "run_times": ["search over shapes, conformers and spins, with the learned potential OrbMol-v2, 2 runs (11 to 12 atoms): 60 to 63 s each on 4 vCPUs (AMD EPYC).", "PBE0-D3(BJ) relaxations and vibrations, in the DFT code (12 atoms): 230 s on 8 vCPUs (AMD EPYC).", "single points in four functionals, with PBE0's charges and bond orders, in the DFT code (12 atoms): 118 s on 8 vCPUs (AMD EPYC).", "PBE0-D3(BJ) relaxations and vibrations, in the DFT code, 2 runs (1 to 11 atoms): 5 to 866 s each on 4 vCPUs (AMD EPYC, Intel Xeon).", "single points in four functionals, with PBE0's charges and bond orders, in the DFT code, 2 runs (1 to 11 atoms): 7 to 118 s each on 4 vCPUs (AMD EPYC, Intel Xeon).", "PBE0 single points without and with spin–orbit coupling, in the DFT code, 3 runs (2 to 12 atoms): 3 to 99 s each on 4 vCPUs (AMD EPYC).", "CCSD(T) in a triple-zeta basis, and MP2 in a quadruple-zeta one, in the DFT code, 2 runs (11 to 12 atoms): 154 to 407 s each on 16 vCPUs (AMD EPYC).", "CCSD(T) in a triple-zeta basis, and MP2 in a quadruple-zeta one, in the DFT code (1 atoms): 4 s on 4 vCPUs (AMD EPYC).", "PBE0-D3(BJ) single points of the two unrelaxed fragments, in the DFT code (11 atoms): 13 s on 4 vCPUs (AMD EPYC)."]}